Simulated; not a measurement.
{"formula": "Cu2SiS3", "space_group": "Imm2", "property": "Seebeck coefficient against doping and temperature", "of": {"carriers": "electrons"}, "method": {"name": "Boltzmann equation at a constant relaxation time, on r²SCAN's bands with spin–orbit coupling", "program": "The DFT code and BoltzTraP2 26.3.1", "known_error": "In our tests on 18 doped crystals with gaps under 1 eV in r²SCAN, it missed 76 measured coefficients by 24 μV/K in the median, and nine in ten by under 100."}, "notes": ["BoltzTraP2 interpolated the bands from 309 k-points that symmetry leaves distinct, and misses further points near the edges by about 1 meV.", "The undoped values hang on the gap, and the coefficient above all on the assumption that electrons and holes have the same relaxation time. At 300 K they hold only for a perfect crystal, since a real one's defects can outnumber so few carriers.", "Each mass is that of one parabolic band with as many electrons and the same conductivity or Seebeck coefficient. Those are of the electrons alone, and count the undoped crystal's own among them.", "While one sign of carrier conducts, the coefficient depends on how the relaxation time changes with energy, and not on its length. The second set of values has scattering in proportion to the density of states, which in doped crystals missed measurements by more, nearly always falling short, and sometimes had the wrong sign.", "Doping only moves the Fermi level in the static crystal's bands, which is crude at 10²¹ per cm³. Phonon drag and polarons are left out, and whether the crystal can be so doped or so heated isn't calculated.", "The remaining notes are on the crystal's structure and ground state.", "r²SCAN puts Cu's and Ag's filled d levels too high, so such a compound's gap is typically 0.6 to 1.1 eV too narrow, and can close."], "caution": "Some of these results are doubtful; see the notes after them.", "values": {"net_doping_per_cm3": [1e+18, 1e+19, 1e+20, 1e+21], "seebeck_coefficient_microvolt_per_K": {"300 K": [-505, -309, -128, -44], "600 K": [-236, -362, -207, -79], "900 K": [-156, -212, -251, -105]}, "seebeck_coefficient_with_scattering_by_density_of_states_microvolt_per_K": {"300 K": [-458, -265, -99, -12], "600 K": [-326, -330, -158, -49], "900 K": [-221, -244, -201, -90]}, "seebeck_coefficient_by_axis_microvolt_per_K": {"a": {"300 K": [-509, -313, -132, -49], "600 K": [-252, -370, -214, -86], "900 K": [-184, -236, -261, -113]}, "b": {"300 K": [-492, -296, -113, 5], "600 K": [-401, -354, -171, -3], "900 K": [-254, -267, -200, -17]}, "c": {"300 K": [-486, -293, -123, -25], "600 K": [197, -238, -195, -36], "900 K": [219, 148, -176, -46]}}, "conductivity_over_relaxation_time_1e18_per_ohm_m_s": {"300 K": [0.064, 0.63, 6.1, 50], "600 K": [0.25, 0.65, 5.8, 49], "900 K": [1.4, 1.6, 5.7, 48]}, "conductivity_over_relaxation_time_by_axis_1e18_per_ohm_m_s": {"a": {"300 K": [0.15, 1.5, 15, 130], "600 K": [0.59, 1.6, 14, 130], "900 K": [3.5, 4.0, 14, 130]}, "b": {"300 K": [0.036, 0.35, 3.2, 11], "600 K": [0.096, 0.3, 2.6, 10], "900 K": [0.45, 0.55, 2.1, 8.9]}, "c": {"300 K": [0.0082, 0.08, 0.7, 5.3], "600 K": [0.059, 0.083, 0.65, 4.4], "900 K": [0.38, 0.35, 0.62, 3.7]}}, "undoped_seebeck_coefficient_microvolt_per_K": {"300 K": -286, "600 K": -170, "900 K": -149}, "undoped_seebeck_coefficient_with_scattering_by_density_of_states_microvolt_per_K": {"300 K": -565, "600 K": -296, "900 K": -218}, "undoped_seebeck_coefficient_by_axis_microvolt_per_K": {"a": {"300 K": -285, "600 K": -188, "900 K": -178}, "b": {"300 K": -727, "600 K": -391, "900 K": -252}, "c": {"300 K": 371, "600 K": 270, "900 K": 226}}, "undoped_conductivity_over_relaxation_time_1e18_per_ohm_m_s": {"300 K": 0.0017, "600 K": 0.23, "900 K": 1.4}, "undoped_conductivity_over_relaxation_time_by_axis_1e18_per_ohm_m_s": {"a": {"300 K": 0.0039, "600 K": 0.54, "900 K": 3.5}, "b": {"300 K": 0.0007, "600 K": 0.082, "900 K": 0.44}, "c": {"300 K": 0.00046, "600 K": 0.063, "900 K": 0.38}}, "undoped_carriers_of_each_sign_per_cm3": {"300 K": 1.8e+16, "600 K": 2.6e+18, "900 K": 1.8e+19}, "fermi_level_above_the_conduction_band_bottom_eV": {"300 K": [-0.09, -0.02, 0.06, 0.29], "600 K": [-0.17, -0.11, 0.03, 0.28], "900 K": [-0.17, -0.15, -0.02, 0.26]}, "conductivity_mass_in_electron_masses": {"300 K": [0.44, 0.44, 0.46, 0.56], "600 K": [0.47, 0.47, 0.49, 0.57], "900 K": [0.51, 0.51, 0.51, 0.58]}, "seebeck_mass_in_electron_masses": {"300 K": [1.1, 1.1, 1.1, 1.5], "600 K": [1.1, 1.1, 1.1, 1.4], "900 K": [1.2, 1.2, 1.2, 1.3]}, "highest_power_factor_over_relaxation_time_1e10_W_per_m_K2_s": {"300 K": 10, "600 K": 31, "900 K": 56}, "doping_at_that_power_factor_per_cm3": {"300 K": 7e+19, "600 K": 8e+20, "900 K": 7e+20}, "seebeck_coefficient_at_that_power_factor_microvolt_per_K": {"300 K": -150, "600 K": -90, "900 K": -130}, "with_a_coefficient_of_at_least_100_microvolt_per_K": {"highest_power_factor_over_relaxation_time_1e10_W_per_m_K2_s": {"600 K": 31}, "doping_at_that_power_factor_per_cm3": {"600 K": 6e+20}, "seebeck_coefficient_at_that_power_factor_microvolt_per_K": {"600 K": -100}}, "gap_of_these_bands_eV": 0.41}, "structure": {"cell": {"a": 3.634, "b": 10.918, "c": 5.274}, "sites": [["Cu", "4d", 0, 0.3368, 0], ["Si", "2a", 0, 0, 0.032], ["S", "2b", 0, 0.5, 0.2756], ["S", "4d", 0, 0.1629, 0.242]], "relaxed_in": "r²SCAN", "starting_structure": "a calculated one from the Open Quantum Materials Database"}, "ground_state": {"method": "r²SCAN", "program": "dft", "energy_above_hull_meV_per_atom": 17, "magnetic_order": "none"}, "notes_on_the_results": {"notes": ["The undoped crystal's own electrons and holes change the coefficient by 10 μV/K or more up to 10¹⁹ per cm³ at 600 K and up to 10²⁰ at 900 K, and the second set's often at heavier doping and lower temperature too. Those values hang on the gap, and on giving electrons and holes the same relaxation time. r²SCAN usually makes a gap too narrow. HSE06 gives these bands a gap of 1.14 eV.", "The bands have a gap of 0.41 eV, against a gap of 0.41 eV without spin–orbit coupling.", "Within 0.3 eV of their bottom, the conduction bands have minima at a point near k = (0, 1, 0.2) (2 valleys) and at Γ (one valley, 0.23 eV higher). Here k is in the reciprocal axes of the conventional cell. Valleys with a barrier of under 15 meV between them count as one.", "The values without an axis are for grains of all orientations side by side. It can conduct under 5% as well along c as it does at best, so the coefficient there is of little use, and a few carriers of the other sign can set it.", "The highest power factor is sought among the dopings of 10¹⁷ to 10²¹ per cm³ that give the coefficient the carriers' own sign, and leave the Fermi level within 0.5 eV of the gap. At 600 K its coefficient is under 100 μV/K in size, so the carriers' own conduction of heat would leave a poor thermoelectric.", "The remaining notes are on the crystal's structure and ground state.", "Another structure of this formula, one from the Materials Project in space group Cc, lies 11 meV per atom below the crystal."]}, "run_times": {"this_property": ["r²SCAN+SOC single point with band energies, 3 runs (6 atoms, 200 k-points): from 12 s (bands at 66 k-points) to 22 s (bands at 175 k-points) on 16 vCPUs (Intel Xeon), summing to 51 s.", "BoltzTraP2, band interpolation and Boltzmann transport (6 atoms, 10 bands, 309 irreducible k-points): 7 s on 4 vCPUs (AMD EPYC).", "BoltzTraP2, band interpolation and search for valleys (6 atoms, 10 bands, 309 irreducible k-points): 5 s on 4 vCPUs (AMD EPYC).", "Together these used 14 vCPU-minutes."]}}